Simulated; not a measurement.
{"formula": "Ba2HgZnO2Se2", "space_group": "P3m1", "property": "spin–orbit splittings at the band edges", "method": {"name": "r²SCAN with spin–orbit coupling", "program": "dft", "known_error": "In our tests on 11 semiconductors with no atom heavier than tellurium, r²SCAN's split-off energies were typically 5% under the measured ones (in Carrier and Wei, arXiv:cond-mat/0403409), while its gaps are usually too narrow, and its spin splittings have had only one test against measurement (Sakano et al., arXiv:1205.3005)."}, "notes": ["The bands, and so the gap, were made self-consistent with spin–orbit coupling, with no atom moved.", "The remaining notes are on the crystal's structure and ground state.", "The gap of an oxide of Zn, Cd, In or tetravalent Sn in r²SCAN is often half the real one."], "values": {"r²SCAN_gap_without_the_coupling_eV": 1.37, "r²SCAN_gap_with_the_coupling_eV": 1.27, "valence_top_at": "Γ", "conduction_bottom_at": "Γ", "valence_spin_splitting_meV": 0, "valence_spin_splitting_coefficient_α_eV_Å": "under 0.05", "conduction_spin_splitting_meV": 0, "conduction_spin_splitting_coefficient_α_eV_Å": 0.27}, "structure": {"cell": {"a": 4.253, "c": 12.48}, "sites": [["Ba", "1a", 0, 0, 0], ["Ba", "1b", "1/3", "2/3", 0.4824], ["Hg", "1c", "2/3", "1/3", 0.7122], ["Zn", "1c", "2/3", "1/3", 0.2116], ["O", "1c", "2/3", "1/3", 0.0608], ["O", "1c", "2/3", "1/3", 0.5376], ["Se", "1a", 0, 0, 0.2792], ["Se", "1b", "1/3", "2/3", 0.7998]], "relaxed_in": "r²SCAN", "starting_structure": "a calculated one from the Open Quantum Materials Database"}, "ground_state": {"method": "r²SCAN", "program": "dft", "energy_above_hull_meV_per_atom": 64, "magnetic_order": "none"}, "notes_on_the_results": {"notes": ["Without the coupling, neither edge is a threefold level that lies clear of the other bands, so no split-off energy is given.", "Spins at the valence edge: the band's two branches lie within 1 meV of each other. Near Γ they have no splitting that is linear in k, or one with a coefficient under 0.05 eV Å. The fit gives about 0.009, which is too small to be resolved here.", "Spins at the conduction edge: the band's two branches lie within 1 meV of each other. Near Γ they part by 2αk, with a linear coefficient α of 0.27 eV Å across [0 0 1] and next to nothing along it. The spins circle round the point at right angles to k, in Rashba's pattern. Their component along any one axis makes up at most 50% of their squared length, with each direction of k weighted by its splitting squared. Rashba's pattern makes up 100% of the spins' squared length, with the same weights."]}, "run_times": {"this_property": ["r²SCAN+SOC single point with band energies (8 atoms, 54 k-points, with a search for the band edges over many further k-points): 23 s on 16 vCPUs (Intel Xeon)."]}}